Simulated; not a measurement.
{"formula": "BaAl4O7", "space_group": "C2/c", "property": "surface energy and band edges", "of": {"face": "(0 0 1)", "termination": "O, with O at 0.37 Å and Al2O at 0.90 Å beneath it as cut"}, "method": {"name": "r²SCAN on a slab, with HSE06 for the band edges that are marked so", "program": "dft", "known_error": "In our tests on ten faces, ionisation energies were on average 0.4 eV off in HSE06 and 0.8 in r²SCAN, and up to 1.1 and 1.7 too low (MgO), and seven faces' affinities 0.3 and 0.4 eV off on average, and up to 0.9 and 1.2; the surface energy is untested."}, "notes": ["The band edges are the crystal's own, and leave out the face's states in the gap.", "The cut breaks 6.6 Al–O (1.75 to 1.81 Å) and 6.6 Ba–O (2.74 to 2.90 Å) bonds per nm², for the two new faces together.", "The slab is bare and stoichiometric. A learned potential (PET-OMat) chose its cut and starting positions, from which r²SCAN relaxed it, with its middle held. A reconstruction may have been missed.", "The remaining notes are on the crystal's structure and ground state.", "The gap in r²SCAN is typically 20 to 30% too narrow, by our tests."], "values": {"surface_energy_J_per_m2": 1.27, "ionisation_energy_eV": 6.03, "electron_affinity_eV": 1.69, "ionisation_energy_hse06_eV": 6.83, "electron_affinity_hse06_eV": 1.42, "gap_at_face_eV": 3.99, "empty_surface_states_below_conduction_bottom_eV": 0.35, "tensile_surface_stress_averaged_over_directions_N_per_m": 1.2, "outer_atoms_move_out_from_slab_middle_A": {"O": -0.26}}, "structure": {"cell": {"a": 13.201, "b": 9.247, "c": 5.614, "beta": 104.46}, "sites": [["Ba", "4e", 0, 0.1977, 0.25], ["Al", "8f", 0.1239, 0.4351, 0.7849], ["Al", "8f", 0.1736, 0.085, 0.7943], ["O", "4e", 0, 0.4934, 0.25], ["O", "8f", 0.1246, 0.0287, 0.0413], ["O", "8f", 0.1336, 0.2582, 0.6976], ["O", "8f", 0.1878, 0.4488, 0.1092]], "relaxed_in": "r²SCAN", "starting_structure": "a guess, made by putting other elements into another crystal's structure, and relaxing or resizing it with learned potentials", "slab": {"atoms": 72, "thickness_A": 16.3, "surface_cell": {"a": 8.06, "b": 8.06, "gamma": 110.0}}}, "ground_state": {"method": "r²SCAN", "program": "dft", "energy_above_hull_meV_per_atom": 17, "magnetic_order": "none"}, "notes_on_the_results": {"notes": ["Relaxing forms new Al–O bonds of 1.82 Å in place of severed ones."]}, "run_times": {"this_property": ["The learned potential PET-OMat, first guess at the structure, which DFT may not use (24 atoms): 10 s on 4 vCPUs (AMD EPYC).", "The learned potential PET-OMat, screening and relaxations of candidate slabs, 3 runs (at most 128 atoms): from 3.2 min (1 face) to 18 min (16 faces) on 16 vCPUs (AMD EPYC), summing to 24 min.", "r²SCAN relaxation in a fixed cell, 6 runs (cell with vacuum): from 16 s (48 atoms, 6 k-points, 5 steps) to 64 s (120 atoms, 4 k-points, 8 steps) on 16 vCPUs (AMD EPYC), summing to 3.0 min.", "r²SCAN single point, 9 runs (cell with vacuum): from 11 s (48 atoms, 12 k-points) to 40 s (120 atoms, 6 k-points) on 16 vCPUs (AMD EPYC), summing to 2.9 min.", "r²SCAN single point, 3 runs (24 atoms): from 15 s (45 k-points) to 20 s (42 k-points) on 4 vCPUs (AMD EPYC), summing to 54 s.", "r²SCAN single point with band energies, 3 runs (cell with vacuum): from 41 s (72 atoms, 12 k-points, bands at 29 k-points) to 81 s (120 atoms, 6 k-points, bands at 17 k-points) on 16 vCPUs (AMD EPYC), summing to 3.0 min.", "r²SCAN single point with band energies, 2 runs (24 atoms, bands at 1 k-point): 9 s (18 k-points) and 10 s (36 k-points) on 4 vCPUs (AMD EPYC).", "HSE06 single point with band energies (24 atoms, 18 k-points, bands at 3 k-points): 14 s on 16 vCPUs (AMD EPYC).", "HSE06 single point, 3 runs (cell with vacuum): from 37 s (48 atoms, 6 k-points) to 86 s (72 atoms, 4 k-points) on 16 vCPUs (AMD EPYC), summing to 2.7 min.", "Together these used 9.8 vCPU-hours.", "These runs were for 3 cuts of its faces together."]}}